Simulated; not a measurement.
{"subject": "A step of wet etching: the Si–N bond of Si(NH₂)₂F–NH₂, attacked in water by water, with 3 further water molecules", "context": "The cluster is a free molecule that stands for one site of silicon nitride, with no lattice to hold it. The etchant is met in rinses and every aqueous bath. Clusters and etchants are crossed systematically, so this needn't be a workable etch, and one step's rate isn't a film's etch rate.", "cluster_smiles": "N[Si:1](N)(F)[NH2:2]", "etchant_smiles": "[OH2:3]", "numbered_atoms": "1 is the centre, 2 leaves it, and 3 or an atom like it attacks. Protons on N, O, S and halogens are free to move, so the names are of the starting forms.", "total_charge": 0, "method": {"search": "A learned potential (OrbMol-v2), with a correction for the solvent that we fitted to DFT, searched at random for the complexes, intermediates and saddles, with protons passing directly or by way of the other molecules. It kept only paths on which the named etchant breaks the named bond, though a water may bind the centre too, and which leave the cluster's other bonds whole. So an attack by another of the molecules, on another bond or on a capping group may be faster. Most of that search ran on a quicker network that we taught to copy the potential, which then refined the lowest. All structures are closed shells, so no path by way of radicals, or of the solid's own electrons and holes, was searched.", "structures_and_vibrations": "B3LYP-D4 in PySCF, in a C-PCM continuum of water with SMD's radii (but at least 2 Å for metals), then converged the lowest candidates, followed each saddle downhill to both its ends by relaxations in short steps, and gave the vibrations, by differences of its forces. Its basis is def2-SVP on H to F, and def2-TZVP on heavier atoms without the main groups' f functions, with diffuse functions on N, chalcogens and halogens. Every structure, vibration and energy here is from DFT or beyond. ", "energies": "Final energies are single points by PySCF, in the def2-TZVPD basis with density fitting, in SMD's continuum of water at 25 °C, with SMD18's radii for Br and I and at least 2 Å for each metal. Elements past Kr have def2's scalar-relativistic core potentials, and there is no other relativity, no spin–orbit coupling and no counterpoise correction. The second continuum is C-PCM, with 1.2 times the van der Waals radii (1.32 Å for H, and at least 2.4 Å for metals) and no surface tensions. The values in a vacuum are on the same structures. There most ions with two or more negative charges don't bind their last electrons, which only the basis holds in. CCSD(T) is a composite estimate of its basis limit in a vacuum, with ωB97M-V's solvation energy added: Hartree–Fock in quadruple zeta, MP2's correlation extrapolated from triple and quadruple zeta (both by PySCF), and Psi4's DLPNO-CCSD(T) less its local MP2 in triple zeta, with its normal cut-offs, but for a tight one on pairs and looser ones on triples. The bases are jun-cc-pV(n+d)Z for H, B to F and Al to Cl, cc-pwCVnZ for the d block, and aug-cc-pwCVnZ less its highest diffuse shell for the heavier p block, with core potentials from Cu on. The d block's outer cores and the heavier p block's d shells are correlated, and other cores are frozen. On 14 small reactions of ours, the local approximation was 0.014 eV (0.6% of their mean size) from canonical CCSD(T) on average, and at most 0.04 eV (3%), and bound every complex a little too weakly.", "charges_and_bond_orders": "Charges, Wiberg's bond orders (both in intrinsic atomic orbitals) and frontier levels are ωB97M-V's in SMD. Atoms are numbered by their lines in that point's own structure, and angles are in degrees.", "free_energies": "A free energy adds to each method's energy the zero-point and thermal terms of a rigid rotor and harmonic oscillator, with Grimme's free-rotor entropy for soft modes, at 1 mol/L. Each state is the lowest arrangement that was found for it, with no symmetry number or entropy of conformers, so values are for one bond. Changes of conformer and of hydrogen bonds, the moves of protons away from an intermediate's centre or within the reactants' and products' complexes, and a metal's uptake of water are all taken to be fast.", "barriers_and_rates": "The barrier is the largest rise in free energy along the path, from the separate reactants, their complex, or any intermediate that is reached before that rise's top. B3LYP-D4, with estimated thermal terms, judges which minima off the path are so reached. But where such a minimum seemed deep enough to raise the barrier, and its way in lay within about 30 kJ/mol of that top, ωB97M-V at 25 °C settles it for all methods. Every method's barrier is along the path that is lowest by ωB97M-V, which needn't be its own lowest. Rates are Eyring's, with no tunnelling or recrossing. The continuum is that of pure water at 25 °C at every temperature, which is a rough stand-in for a hot or concentrated bath, and its own entropy is counted in the energy. Bringing molecules together costs a gas's entropy here, so a barrier from the separate reactants probably grows too fast with temperature, by roughly 15 kJ/mol in 100 K, and these rates give no reliable activation energy."}, "known_errors": "These calculations missed their check against measurements, in every method. On 31 measured rates of molecules in water, ωB97M-V's barriers are 13 kJ/mol (17%) off on average, which is over a hundredfold in rate. It orders 49 of 53 clearly different pairs of molecules' rates rightly, but its differences are about as far off as the measured ones are large. Against 19 etch rates of Si, Ge and their compounds, each taken as one site's barrier, it's 27 kJ/mol (30%) off, and orders only 16 of 21 clear pairs rightly, so it doesn't predict selectivities. Its 22 activation energies are 30 kJ/mol (51%) too low on average. No molecule tested an oxidation, fluoride's attack on Si, or any bond of Si or Ge but Si–O, and nothing tested HfO₂, ZrO₂, a low-k film or any III–V compound but AlN. For Si–N bonds, ωB97M-V's barriers are 38 kJ/mol (40%) too low on average against six etch rates of silicon nitride, and they wrongly make it faster than silica in dilute HF. In our own tests, three new searches in place of the one, with an earlier and less thorough way of following them up, moved 102 barriers by 4 kJ/mol (6%) on average, 13 of them by over 10, and by at most 26. Converging and vibrating the structures again in a triple-zeta basis on every atom moved 21 smaller cases' barriers by 1.2 kJ/mol (1.4%) on average, and by at most 4. The forces leave out the grid's response. Adding it, on a finer grid, moved 34 structures' free energies by 0.3 kJ/mol on average (0.4% of a typical barrier), and by at most 3.", "separate_reactants": {"about": "The zero of every level is the cluster alone at 1 mol/L, and the etchant together with its waters at 13.8 mol/L, which is pure water's 55.3 shared among such clusters, each in the continuum.", "cluster": {"centre": "Si2", "centre's_charge": 1.85, "centre's_neighbours": [{"atoms": "Si2–N4", "group": "NH₂, which leaves", "length_ang": 1.7, "bond_order": 0.83, "charge": -1.06, "hydrogen_bonds_accepted": 0}, {"atoms": "Si2–N1", "group": "NH₂", "length_ang": 1.697, "bond_order": 0.84, "charge": -1.06, "hydrogen_bonds_accepted": 0, "angle_from_the_leaving_atom": 112}, {"atoms": "Si2–N3", "group": "NH₂", "length_ang": 1.704, "bond_order": 0.82, "charge": -1.07, "hydrogen_bonds_accepted": 0, "angle_from_the_leaving_atom": 115}, {"atoms": "Si2–F5", "group": "F", "length_ang": 1.645, "bond_order": 0.57, "charge": -0.61, "hydrogen_bonds_accepted": 0, "angle_from_the_leaving_atom": 101}], "highest_filled_eV": -9.662, "lowest_empty_eV": 0.86}, "etchant_with_its_waters": {"molecules": "4 H₂O", "highest_filled_eV": -11.552}}, "mechanism": "associative: the centre takes a new group, and the bond breaks afterwards", "lowest_path_found": [{"point": "the reactants' complex", "molecules": "SiH₆N₃F + 4 H₂O", "free_energy_at_25_C_kJ_per_mol": {"ωB97M-V": 18.5, "PBE0-D3(BJ)": 10.2, "r²SCAN-D4": 11.7, "LC-ωPBE-D3(BJ)": 16.5, "CCSD(T)": 19.7, "ωB97M-V in C-PCM": 25.4}, "energy_without_thermal_terms_by_ωB97M-V_kJ_per_mol": -35.9, "centre": "Si2", "centre's_charge": 1.87, "centre's_neighbours": [{"atoms": "Si2–N5", "group": "NH₂, which leaves", "length_ang": 1.709, "bond_order": 0.81, "charge": -1.03, "hydrogen_bonds_accepted": 1}, {"atoms": "Si2–N1", "group": "NH₂", "length_ang": 1.71, "bond_order": 0.81, "charge": -1.04, "hydrogen_bonds_accepted": 1, "angle_from_the_leaving_atom": 107}, {"atoms": "Si2–N3", "group": "NH₂", "length_ang": 1.714, "bond_order": 0.8, "charge": -1.03, "hydrogen_bonds_accepted": 1, "angle_from_the_leaving_atom": 110}, {"atoms": "Si2–F4", "group": "F", "length_ang": 1.631, "bond_order": 0.6, "charge": -0.59, "hydrogen_bonds_accepted": 0, "angle_from_the_leaving_atom": 112}]}, {"point": "saddle 1", "what": "Between the two ends of its descents, Si2–O8 forms.", "unstable_mode_per_cm": "111i", "that_mode_mostly_changes": ["Si2–O8"], "free_energy_at_25_C_kJ_per_mol": {"ωB97M-V": 43.1, "PBE0-D3(BJ)": 40.1, "r²SCAN-D4": 35.7, "LC-ωPBE-D3(BJ)": 45.0, "CCSD(T)": 48.3, "ωB97M-V in C-PCM": 46.8}, "energy_without_thermal_terms_by_ωB97M-V_kJ_per_mol": -18.4, "centre": "Si2", "centre's_charge": 1.83, "centre's_neighbours": [{"atoms": "Si2–N5", "group": "NH₂, which leaves", "length_ang": 1.74, "bond_order": 0.75, "charge": -1.01, "hydrogen_bonds_accepted": 1}, {"atoms": "Si2–N1", "group": "NH₂", "length_ang": 1.743, "bond_order": 0.74, "charge": -1.01, "hydrogen_bonds_accepted": 1, "angle_from_the_leaving_atom": 115}, {"atoms": "Si2–N3", "group": "NH₂", "length_ang": 1.713, "bond_order": 0.82, "charge": -1.05, "hydrogen_bonds_accepted": 0, "angle_from_the_leaving_atom": 119}, {"atoms": "Si2–F4", "group": "F", "length_ang": 1.661, "bond_order": 0.55, "charge": -0.63, "hydrogen_bonds_accepted": 0, "angle_from_the_leaving_atom": 98}, {"atoms": "Si2–O8", "group": "OH₂", "length_ang": 2.357, "bond_order": 0.18, "charge": -0.76, "hydrogen_bonds_accepted": 0, "angle_from_the_leaving_atom": 82}]}, {"point": "intermediate 1", "what": "an adduct", "molecules": "SiH₈N₃OF + 3 H₂O", "free_energy_at_25_C_kJ_per_mol": {"ωB97M-V": 42.5, "PBE0-D3(BJ)": 38.3, "r²SCAN-D4": 33.3, "LC-ωPBE-D3(BJ)": 42.7, "CCSD(T)": 47.2, "ωB97M-V in C-PCM": 47.0}, "energy_without_thermal_terms_by_ωB97M-V_kJ_per_mol": -22.1, "centre": "Si2", "centre's_charge": 1.81, "centre's_neighbours": [{"atoms": "Si2–N5", "group": "NH₂, which leaves", "length_ang": 1.75, "bond_order": 0.73, "charge": -1.01, "hydrogen_bonds_accepted": 1}, {"atoms": "Si2–N1", "group": "NH₂", "length_ang": 1.718, "bond_order": 0.81, "charge": -1.05, "hydrogen_bonds_accepted": 0, "angle_from_the_leaving_atom": 120}, {"atoms": "Si2–N3", "group": "NH₂", "length_ang": 1.755, "bond_order": 0.73, "charge": -1.01, "hydrogen_bonds_accepted": 1, "angle_from_the_leaving_atom": 116}, {"atoms": "Si2–F4", "group": "F", "length_ang": 1.689, "bond_order": 0.51, "charge": -0.65, "hydrogen_bonds_accepted": 0, "angle_from_the_leaving_atom": 95}, {"atoms": "Si2–O9", "group": "OH₂", "length_ang": 2.079, "bond_order": 0.29, "charge": -0.72, "hydrogen_bonds_accepted": 0, "angle_from_the_leaving_atom": 84}]}, {"point": "saddle 2", "what": "Between the two ends of its descents, H19 moves from O7 to N5, H21 moves from O8 to O7 and H23 moves from O9 to O8.", "unstable_mode_per_cm": "635i", "that_mode_mostly_changes": ["O7–H21", "O8–H21"], "free_energy_at_25_C_kJ_per_mol": {"ωB97M-V": 67.4, "PBE0-D3(BJ)": 52.3, "r²SCAN-D4": 41.9, "LC-ωPBE-D3(BJ)": 60.6, "CCSD(T)": 76.4, "ωB97M-V in C-PCM": 71.3}, "energy_without_thermal_terms_by_ωB97M-V_kJ_per_mol": 10.5, "centre": "Si2", "centre's_charge": 1.79, "centre's_neighbours": [{"atoms": "Si2–N5", "group": "NH₂, which leaves", "length_ang": 1.78, "bond_order": 0.68, "charge": -0.99, "hydrogen_bonds_accepted": 1}, {"atoms": "Si2–N1", "group": "NH₂", "length_ang": 1.73, "bond_order": 0.8, "charge": -1.05, "hydrogen_bonds_accepted": 0, "angle_from_the_leaving_atom": 121}, {"atoms": "Si2–N3", "group": "NH₂", "length_ang": 1.774, "bond_order": 0.7, "charge": -1.0, "hydrogen_bonds_accepted": 1, "angle_from_the_leaving_atom": 116}, {"atoms": "Si2–F4", "group": "F", "length_ang": 1.747, "bond_order": 0.45, "charge": -0.68, "hydrogen_bonds_accepted": 0, "angle_from_the_leaving_atom": 90}, {"atoms": "Si2–O9", "group": "OH", "length_ang": 1.838, "bond_order": 0.47, "charge": -0.86, "hydrogen_bonds_accepted": 1, "angle_from_the_leaving_atom": 87}], "other_changing_bonds": [{"atoms": "N5–H19", "length_ang": 1.648, "bond_order": 0.19}, {"atoms": "O7–H19", "length_ang": 1.034, "bond_order": 0.66}, {"atoms": "O7–H21", "length_ang": 1.289, "bond_order": 0.36}, {"atoms": "O8–H21", "length_ang": 1.147, "bond_order": 0.49}, {"atoms": "O8–H23", "length_ang": 1.082, "bond_order": 0.57}, {"atoms": "O9–H23", "length_ang": 1.397, "bond_order": 0.28}]}, {"point": "intermediate 2", "what": "an adduct", "molecules": "SiH₈N₃OF + 3 H₂O", "free_energy_at_25_C_kJ_per_mol": {"ωB97M-V": -25.5, "PBE0-D3(BJ)": -27.7, "r²SCAN-D4": -33.0, "LC-ωPBE-D3(BJ)": -28.2, "CCSD(T)": -24.9, "ωB97M-V in C-PCM": -20.9}, "energy_without_thermal_terms_by_ωB97M-V_kJ_per_mol": -90.8, "note": "It's the same molecule as intermediate 3, but for its conformer and any protons away from the centre, with a like group named as the one that leaves. So no saddle need be crossed between them.", "centre": "Si2", "centre's_charge": 1.81, "centre's_neighbours": [{"atoms": "Si2–N5", "group": "NH₃, which leaves", "length_ang": 1.989, "bond_order": 0.41, "charge": -0.77, "hydrogen_bonds_accepted": 0}, {"atoms": "Si2–N1", "group": "NH₂", "length_ang": 1.717, "bond_order": 0.82, "charge": -1.05, "hydrogen_bonds_accepted": 0, "angle_from_the_leaving_atom": 89}, {"atoms": "Si2–N3", "group": "NH₂", "length_ang": 1.756, "bond_order": 0.72, "charge": -1.01, "hydrogen_bonds_accepted": 1, "angle_from_the_leaving_atom": 89}, {"atoms": "Si2–F4", "group": "F", "length_ang": 1.716, "bond_order": 0.49, "charge": -0.66, "hydrogen_bonds_accepted": 0, "angle_from_the_leaving_atom": 177}, {"atoms": "Si2–O6", "group": "OH", "length_ang": 1.695, "bond_order": 0.66, "charge": -0.89, "hydrogen_bonds_accepted": 1, "angle_from_the_leaving_atom": 86}]}, {"point": "saddle 3", "what": "Between the two ends of its descents, Si2–N5 breaks.", "unstable_mode_per_cm": "107i", "that_mode_mostly_changes": ["Si2–N5"], "free_energy_at_25_C_kJ_per_mol": {"ωB97M-V": -0.9, "PBE0-D3(BJ)": -3.0, "r²SCAN-D4": -9.0, "LC-ωPBE-D3(BJ)": 2.3, "CCSD(T)": 2.0, "ωB97M-V in C-PCM": 1.9}, "energy_without_thermal_terms_by_ωB97M-V_kJ_per_mol": -63.9, "centre": "Si2", "centre's_charge": 1.86, "centre's_neighbours": [{"atoms": "Si2–N5", "group": "NH₃, which leaves", "length_ang": 2.543, "bond_order": 0.18, "charge": -0.82, "hydrogen_bonds_accepted": 0}, {"atoms": "Si2–N1", "group": "NH₂", "length_ang": 1.725, "bond_order": 0.78, "charge": -1.02, "hydrogen_bonds_accepted": 1, "angle_from_the_leaving_atom": 80}, {"atoms": "Si2–N3", "group": "NH₂", "length_ang": 1.728, "bond_order": 0.77, "charge": -1.02, "hydrogen_bonds_accepted": 1, "angle_from_the_leaving_atom": 79}, {"atoms": "Si2–F4", "group": "F", "length_ang": 1.632, "bond_order": 0.59, "charge": -0.6, "hydrogen_bonds_accepted": 0, "angle_from_the_leaving_atom": 78}, {"atoms": "Si2–O9", "group": "OH", "length_ang": 1.665, "bond_order": 0.71, "charge": -0.96, "hydrogen_bonds_accepted": 0, "angle_from_the_leaving_atom": 176}]}, {"point": "the products' complex", "molecules": "SiH₇N₂O₂F + NH₃ + 2 H₂O", "free_energy_at_25_C_kJ_per_mol": {"ωB97M-V": -68.9, "PBE0-D3(BJ)": -70.1, "r²SCAN-D4": -80.1, "LC-ωPBE-D3(BJ)": -70.4, "CCSD(T)": -68.1, "ωB97M-V in C-PCM": -63.3}, "energy_without_thermal_terms_by_ωB97M-V_kJ_per_mol": -135.9, "centre": "Si2", "centre's_charge": 1.86, "centre's_neighbours": [{"atoms": "Si2–N5", "group": "NH₃, which leaves", "length_ang": 3.856, "bond_order": 0, "charge": -0.83, "hydrogen_bonds_accepted": 1}, {"atoms": "Si2–N1", "group": "NH₂", "length_ang": 1.747, "bond_order": 0.73, "charge": -1.02, "hydrogen_bonds_accepted": 1}, {"atoms": "Si2–N3", "group": "NH₃", "length_ang": 1.991, "bond_order": 0.4, "charge": -0.77, "hydrogen_bonds_accepted": 0}, {"atoms": "Si2–F4", "group": "F", "length_ang": 1.712, "bond_order": 0.5, "charge": -0.65, "hydrogen_bonds_accepted": 0}, {"atoms": "Si2–O7", "group": "OH", "length_ang": 1.69, "bond_order": 0.67, "charge": -0.9, "hydrogen_bonds_accepted": 1}, {"atoms": "Si2–O9", "group": "OH", "length_ang": 1.653, "bond_order": 0.75, "charge": -0.96, "hydrogen_bonds_accepted": 0}]}], "barrier": {"at_25_C_kJ_per_mol": {"ωB97M-V": 67.4, "PBE0-D3(BJ)": 52.3, "r²SCAN-D4": 41.9, "LC-ωPBE-D3(BJ)": 60.6, "CCSD(T)": 76.4, "ωB97M-V in C-PCM": 71.3}, "range_over_the_methods_kJ_per_mol": 34.5, "that_range_as_percent_of_ωB97M-V's_barrier": 51, "by_ωB97M-V_it_runs": "from the separate reactants to saddle 2", "its_parts_by_ωB97M-V_kJ_per_mol": {"energy_in_a_vacuum": 6.4, "the_continuum": 4.1, "zero_point_energy": 5.3, "thermal_enthalpy": -9.0, "minus_T_times_entropy": 60.6}, "the_same_rise_by_the_structures'_B3LYP-D4_kJ_per_mol": 64.3}, "rates": [{"celsius": 25, "barrier_by_ωB97M-V_kJ_per_mol": 67.4, "log10_of_the_rate_per_second_in_pure_water": {"ωB97M-V": 1.0, "PBE0-D3(BJ)": 3.6, "r²SCAN-D4": 5.5, "LC-ωPBE-D3(BJ)": 2.2, "CCSD(T)": -0.6, "ωB97M-V in C-PCM": 0.3}}, {"celsius": 80, "barrier_by_ωB97M-V_kJ_per_mol": 78.8, "log10_of_the_rate_per_second_in_pure_water": {"ωB97M-V": 1.2, "PBE0-D3(BJ)": 3.4, "r²SCAN-D4": 5.0, "LC-ωPBE-D3(BJ)": 2.2, "CCSD(T)": -0.1, "ωB97M-V in C-PCM": 0.6}}, {"celsius": 160, "barrier_by_ωB97M-V_kJ_per_mol": 95.7, "log10_of_the_rate_per_second_in_pure_water": {"ωB97M-V": 1.4, "PBE0-D3(BJ)": 3.2, "r²SCAN-D4": 4.5, "LC-ωPBE-D3(BJ)": 2.2, "CCSD(T)": 0.3, "ωB97M-V in C-PCM": 0.9}}], "another_path": {"mechanism": "associative: the centre takes a new group, and the bond breaks afterwards", "points": ["the reactants' complex", "saddle 1", "intermediate 1", {"point": "saddle 4", "what": "Between the two ends of its descents, H16 moves from O6 to O7, H18 moves from O7 to N3 and H23 moves from O9 to O6.", "unstable_mode_per_cm": "624i", "that_mode_mostly_changes": ["O7–H16", "O6–H16"], "free_energy_at_25_C_kJ_per_mol": {"ωB97M-V": 70.2, "PBE0-D3(BJ)": 54.9, "r²SCAN-D4": 44.6, "LC-ωPBE-D3(BJ)": 63.4, "CCSD(T)": 79.2, "ωB97M-V in C-PCM": 73.8}, "energy_without_thermal_terms_by_ωB97M-V_kJ_per_mol": 11.2, "centre": "Si2", "centre's_charge": 1.79, "centre's_neighbours": [{"atoms": "Si2–N5", "group": "NH₂, which leaves", "length_ang": 1.773, "bond_order": 0.7, "charge": -1.0, "hydrogen_bonds_accepted": 1}, {"atoms": "Si2–N1", "group": "NH₂", "length_ang": 1.733, "bond_order": 0.8, "charge": -1.05, "hydrogen_bonds_accepted": 0, "angle_from_the_leaving_atom": 121}, {"atoms": "Si2–N3", "group": "NH₂", "length_ang": 1.781, "bond_order": 0.68, "charge": -0.99, "hydrogen_bonds_accepted": 1, "angle_from_the_leaving_atom": 116}, {"atoms": "Si2–F4", "group": "F", "length_ang": 1.747, "bond_order": 0.46, "charge": -0.68, "hydrogen_bonds_accepted": 0, "angle_from_the_leaving_atom": 89}, {"atoms": "Si2–O9", "group": "OH", "length_ang": 1.837, "bond_order": 0.47, "charge": -0.86, "hydrogen_bonds_accepted": 1, "angle_from_the_leaving_atom": 91}], "other_changing_bonds": [{"atoms": "N3–H18", "length_ang": 1.65, "bond_order": 0.19}, {"atoms": "O6–H16", "length_ang": 1.15, "bond_order": 0.48}, {"atoms": "O6–H23", "length_ang": 1.081, "bond_order": 0.57}, {"atoms": "O7–H16", "length_ang": 1.286, "bond_order": 0.36}, {"atoms": "O7–H18", "length_ang": 1.034, "bond_order": 0.66}, {"atoms": "O9–H23", "length_ang": 1.399, "bond_order": 0.27}]}, {"point": "intermediate 3", "what": "an adduct", "molecules": "SiH₈N₃OF + 3 H₂O", "free_energy_at_25_C_kJ_per_mol": {"ωB97M-V": -22.7, "PBE0-D3(BJ)": -28.4, "r²SCAN-D4": -33.0, "LC-ωPBE-D3(BJ)": -25.9, "CCSD(T)": -20.8, "ωB97M-V in C-PCM": -16.7}, "energy_without_thermal_terms_by_ωB97M-V_kJ_per_mol": -93.5, "note": "It's the same molecule as intermediate 2, but for its conformer and any protons away from the centre, with a like group named as the one that leaves. So no saddle need be crossed between them.", "centre": "Si2", "centre's_charge": 1.82, "centre's_neighbours": [{"atoms": "Si2–N5", "group": "NH₂, which leaves", "length_ang": 1.752, "bond_order": 0.74, "charge": -1.01, "hydrogen_bonds_accepted": 1}, {"atoms": "Si2–N1", "group": "NH₂", "length_ang": 1.748, "bond_order": 0.74, "charge": -1.01, "hydrogen_bonds_accepted": 1, "angle_from_the_leaving_atom": 120}, {"atoms": "Si2–N3", "group": "NH₃", "length_ang": 1.985, "bond_order": 0.42, "charge": -0.78, "hydrogen_bonds_accepted": 0, "angle_from_the_leaving_atom": 89}, {"atoms": "Si2–F4", "group": "F", "length_ang": 1.718, "bond_order": 0.49, "charge": -0.66, "hydrogen_bonds_accepted": 0, "angle_from_the_leaving_atom": 91}, {"atoms": "Si2–O9", "group": "OH", "length_ang": 1.685, "bond_order": 0.7, "charge": -0.93, "hydrogen_bonds_accepted": 0, "angle_from_the_leaving_atom": 119}]}, "intermediate 2", "saddle 3", "the products' complex"], "barrier_at_25_C_kJ_per_mol": {"ωB97M-V": 70.2, "PBE0-D3(BJ)": 54.9, "r²SCAN-D4": 44.6, "LC-ωPBE-D3(BJ)": 63.4, "CCSD(T)": 79.2, "ωB97M-V in C-PCM": 73.8}}, "net_reaction": {"about": "That bond's reaction with the neutral reagent, between separate molecules in the continuum with no explicit water, each at 1 mol/L but for water, which is pure. Against eight measured equilibria, ωB97M-V's net reactions are 28 kJ/mol (109%) too favourable for the four in which HF replaces a borate's OH, and 6 (47%) off on average for the rest.", "smiles": "N[Si](N)(N)F + O >> N + N[Si](N)(O)F", "free_energy_at_25_C_kJ_per_mol": {"ωB97M-V": -47.5, "PBE0-D3(BJ)": -45.3, "r²SCAN-D4": -50.7, "LC-ωPBE-D3(BJ)": -44.5, "CCSD(T)": -47.9, "ωB97M-V in C-PCM": -52.4}, "energy_without_thermal_terms_by_ωB97M-V_kJ_per_mol": -41.4}, "other_saddles_or_held_points": {"about": "These are the structures' own B3LYP-D4 energies, with no thermal terms, above the reactants' complex. None is on the paths above.", "list": [{"between": ["an adduct", "an adduct"], "is_a_saddle": true, "energy_kJ_per_mol": -20.4, "changing_bonds_ang": ["O–H 1.31", "O–H 1.13"]}, {"between": ["the products' complex", "an adduct"], "is_a_saddle": true, "energy_kJ_per_mol": -7.8, "changing_bonds_ang": ["Si–N 3.00"]}, {"between": ["intermediate 2", "an adduct"], "is_a_saddle": true, "energy_kJ_per_mol": -2.6, "changing_bonds_ang": ["N–H 1.31", "O–H 1.20"]}, {"between": ["the reactants' complex", "intermediate 2"], "is_a_saddle": true, "energy_kJ_per_mol": 61.5, "changing_bonds_ang": ["Si–O 2.02", "N–H 1.26", "O–H 1.26", "O–H 1.54", "O–H 1.03"]}]}, "starts_in_the_search": 9072, "series": ["Si–NH₂, with NH₂ or F on the centre, in which what changes is the number of F groups on the centre", "Si(NH₂)₂F–NH₂ with each etchant"], "structures_ang": {"the separate cluster": ["N -1.068 -1.245 0.140", "Si -0.174 0.197 0.109", "N 1.310 -0.103 0.890", "N -0.053 0.845 -1.459", "F -0.991 1.392 0.891", "H -2.045 -1.271 -0.142", "H -0.846 -1.994 0.792", "H 2.080 0.554 0.775", "H 1.338 -0.533 1.813", "H 0.386 0.311 -2.205", "H 0.062 1.846 -1.604"], "the reactants' complex": ["N -1.148 1.702 -1.747", "Si 0.238 1.542 -0.758", "N 1.168 0.134 -1.062", "F 1.314 2.733 -1.045", "N -0.303 1.553 0.862", "O 0.545 -2.688 1.817", "O 2.422 -0.747 1.328", "O -2.534 -0.878 -1.337", "O -1.625 -1.001 1.318", "H -1.010 1.734 -2.758", "H -1.857 2.388 -1.482", "H 0.653 -0.736 -1.204", "H 1.902 0.206 -1.768", "H -1.041 2.210 1.118", "H 0.404 1.537 1.598", "H 0.647 -3.375 1.141", "H 1.283 -2.050 1.645", "H 2.066 -0.395 0.471", "H 3.319 -1.052 1.125", "H -2.258 -1.036 -0.405", "H -2.121 -0.011 -1.547", "H -0.890 -1.637 1.479", "H -1.175 -0.130 1.214"], "saddle 1": ["N -0.547 -0.643 -1.273", "Si 1.098 -0.634 -0.696", "N 2.005 -2.085 -0.594", "F 1.791 0.002 -2.064", "N 1.475 0.666 0.396", "O -1.718 0.188 2.267", "O -1.872 1.796 -1.542", "O 0.076 -1.540 1.225", "O -0.716 2.333 0.930", "H -1.211 -1.196 -0.732", "H -0.611 -0.952 -2.245", "H 2.544 -2.373 -1.407", "H 1.670 -2.887 -0.069", "H -1.368 0.933 -1.475", "H 1.674 0.402 1.361", "H -1.449 1.026 1.803", "H -2.617 0.002 1.957", "H 2.237 1.260 0.065", "H -1.460 2.271 -2.279", "H 0.699 -1.754 1.936", "H -0.596 -0.930 1.639", "H 0.100 1.796 0.722", "H -1.205 2.318 0.075"], "intermediate 1": ["N 0.274 1.266 2.680", "Si -0.219 0.920 1.071", "N -1.375 -0.347 0.701", "F -1.386 2.139 1.004", "N 0.710 1.519 -0.285", "O -2.226 -0.616 -1.941", "O 0.394 0.008 -2.613", "O 1.523 -1.929 -1.111", "O 1.242 -0.559 1.120", "H 0.902 0.681 3.221", "H -0.316 1.844 3.272", "H -2.299 -0.163 1.093", "H -1.111 -1.300 0.951", "H 0.502 2.489 -0.523", "H 1.722 1.422 -0.206", "H -2.484 -1.545 -2.037", "H -1.918 -0.529 -0.991", "H -0.551 -0.264 -2.564", "H 0.488 0.610 -1.818", "H 2.448 -2.066 -1.369", "H 1.154 -1.280 -1.771", "H 1.148 -1.205 1.838", "H 1.377 -1.098 0.278"], "saddle 2": ["N 0.391 1.070 2.724", "Si -0.073 0.707 1.097", "N -1.433 -0.363 0.705", "F -1.179 2.059 1.086", "N 0.799 1.404 -0.290", "O -2.146 -0.604 -1.938", "O 0.451 -0.132 -2.447", "O 1.408 -1.916 -1.112", "O 1.107 -0.701 1.024", "H 1.006 0.480 3.274", "H -0.130 1.729 3.293", "H -2.326 -0.052 1.086", "H -1.306 -1.345 0.948", "H 0.594 2.390 -0.447", "H 1.813 1.302 -0.229", "H -1.907 -0.478 -0.963", "H -2.740 0.131 -2.153", "H -0.527 -0.316 -2.445", "H 0.553 0.557 -1.682", "H 2.355 -2.027 -1.295", "H 0.982 -1.134 -1.834", "H 0.998 -1.334 1.748", "H 1.310 -1.427 -0.151"], "intermediate 2": ["N -2.177 -1.492 -1.339", "Si -1.392 -0.349 -0.327", "N -1.028 -0.608 1.371", "F -2.869 0.436 0.056", "N 0.357 -1.177 -0.787", "O -0.748 1.068 -0.997", "O 0.730 1.308 2.328", "O 1.850 1.824 -1.626", "O 2.600 0.305 0.620", "H -3.185 -1.492 -1.463", "H -1.720 -2.234 -1.860", "H -0.460 -1.418 1.620", "H -1.839 -0.585 1.989", "H 0.554 -1.097 -1.789", "H 0.389 -2.177 -0.564", "H 1.152 -0.738 -0.298", "H -1.354 1.821 -0.952", "H 0.032 0.674 1.983", "H 0.448 2.185 2.027", "H 2.298 1.355 -0.892", "H 0.905 1.600 -1.473", "H 3.436 0.082 1.056", "H 2.023 0.710 1.317"], "saddle 3": ["N 1.441 0.103 -0.626", "Si 0.889 -0.330 0.950", "N -0.706 0.112 1.449", "F 2.010 -0.272 2.134", "N 1.177 2.176 1.272", "O -2.568 0.714 -0.594", "O -0.757 -0.364 -2.399", "O -0.807 -2.858 -1.257", "O 0.781 -1.986 0.826", "H 1.810 1.034 -0.804", "H -1.898 0.537 0.120", "H 0.033 -0.129 -1.848", "H -1.222 -0.651 1.888", "H 2.152 2.440 1.112", "H 0.962 2.450 2.234", "H 2.043 -0.593 -1.067", "H 0.608 2.771 0.664", "H -0.367 -3.496 -1.837", "H -2.646 1.679 -0.631", "H -0.829 -2.011 -1.773", "H -1.496 0.056 -1.903", "H -0.836 0.961 1.994", "H 0.224 -2.344 0.094"], "the products' complex": ["N -1.374 0.688 -0.149", "Si 0.051 -0.298 0.080", "N 0.212 -0.431 -1.899", "F -0.017 -0.100 1.779", "N -0.255 -3.315 2.462", "O 1.817 2.706 -1.637", "O 1.574 0.430 -0.001", "O -0.788 3.358 -0.821", "O -0.008 -1.949 0.104", "H -1.960 0.510 -0.963", "H -1.972 0.787 0.670", "H -0.586 -0.912 -2.326", "H 0.296 0.481 -2.359", "H 0.523 -3.126 3.099", "H -0.285 -4.329 2.331", "H -0.784 3.877 -0.003", "H 1.860 1.885 -1.101", "H -0.100 -2.404 0.998", "H 1.917 0.692 0.865", "H 0.927 3.057 -1.407", "H -0.986 2.422 -0.531", "H 1.045 -0.966 -2.158", "H -1.108 -3.061 2.966"], "saddle 4": ["N 0.541 1.240 2.660", "Si 0.591 0.597 1.052", "N 0.455 1.615 -0.402", "F 2.330 0.761 1.010", "N 0.787 -1.142 0.769", "O -2.346 -0.321 -1.068", "O -0.420 0.155 -2.463", "O 1.176 -1.919 -1.841", "O -1.238 0.438 1.013", "H 1.368 1.652 3.082", "H -0.315 1.600 3.071", "H 1.297 2.151 -0.609", "H -0.331 2.267 -0.375", "H 0.003 -1.726 1.060", "H 1.641 -1.532 1.167", "H -1.485 -0.152 -1.811", "H -2.526 -1.274 -1.022", "H 0.005 0.759 -1.739", "H 0.144 -0.664 -2.419", "H 1.035 -1.651 -0.875", "H 0.794 -2.807 -1.917", "H -1.604 -0.018 1.784", "H -1.902 -0.028 -0.126"], "intermediate 3": ["N -1.719 0.347 0.215", "Si -0.667 -0.690 1.149", "N -0.295 -1.719 -0.508", "F -0.991 0.186 2.591", "N 1.043 -0.330 1.281", "O 1.874 2.228 0.482", "O -0.216 2.163 -1.343", "O 0.895 0.000 -2.608", "O -1.258 -2.137 1.778", "H -2.221 -0.055 -0.575", "H -2.365 0.919 0.757", "H -1.150 -2.129 -0.896", "H 0.336 -2.506 -0.327", "H 1.587 1.306 0.744", "H 1.708 -0.935 0.801", "H 0.489 0.831 -2.253", "H 2.747 2.112 0.079", "H -1.586 -2.053 2.684", "H -0.778 1.571 -0.772", "H 0.560 2.348 -0.766", "H 0.506 -0.117 -3.487", "H 0.134 -1.153 -1.262", "H 1.368 -0.188 2.237"]}, "run_times": ["search by a learned potential (OrbMol-v2) plus a model of solvation, 3 runs (11 to 23 atoms): 122 to 957 s each on 16 vCPUs (AMD EPYC).", "convergence of saddles, with the descents to their ends, by B3LYP-D4 in C-PCM water, in PySCF, 8 runs (23 atoms): 238 to 741 s each on 8 vCPUs (AMD EPYC).", "relaxation of the lowest candidates by B3LYP-D4 in C-PCM water, in PySCF, 5 runs (23 atoms): 154 to 261 s each on 8 vCPUs (AMD EPYC, Intel Xeon).", "vibrations by B3LYP-D4 in C-PCM water, in PySCF, 9 runs (23 atoms): 386 to 580 s each on 16 vCPUs (AMD EPYC, Intel Xeon).", "def2-TZVPD single points in PySCF, in four functionals in SMD water, and in ωB97M-V also in C-PCM and a vacuum, 15 runs (3 to 23 atoms): 14 to 647 s each on 4 vCPUs (AMD EPYC, Intel Xeon).", "relaxation of the lowest candidates by B3LYP-D4 in C-PCM water, in PySCF, 5 runs (3 to 12 atoms): 17 to 133 s each on 4 vCPUs (AMD EPYC, Intel Xeon).", "vibrations by B3LYP-D4 in C-PCM water, in PySCF, 5 runs (3 to 12 atoms): 7 to 235 s each on 4 vCPUs (AMD EPYC, Intel Xeon).", "search by a learned potential (OrbMol-v2) plus a model of solvation, 3 runs (3 to 10 atoms): 10 to 41 s each on 4 vCPUs (AMD EPYC)."]}